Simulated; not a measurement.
{"formula": "Cs2NaTlBi2", "space_group": "Ibam", "property": "Bader charges", "method": {"name": "r²SCAN+rVV10, with Bader's analysis of the density", "program": "our DFT code", "known_error": "In our tests on over 100 crystals, our DFT code's and VASP's mean charges of an element differed by 0.01 e in the median, and by about 0.3 e at most, in perchlorates, where our DFT code's match a calculation with all the electrons."}, "notes": ["A Bader charge is not an oxidation state: in a salt it's usually smaller, and in an alloy it also counts how the atoms share the space.", "Our own script averages the atoms' charges, and gives any maximum of the density on a bond between two like atoms of a non-metal or metalloid to those atoms.", "The values leave out spin–orbit coupling.", "The remaining notes are on the crystal's structure and ground state.", "Without spin–orbit coupling, the gap in r²SCAN+rVV10 of a compound of Pb, Bi or Po can be far wider than the real one, as it is in PbTe and Bi₂Te₃.", "With spin–orbit coupling a gap in r²SCAN+rVV10 is usually too narrow, so it needn't be nearer the real one than the gap without."], "structure": {"cell": {"a": 7.546, "b": 17.403, "c": 7.553}, "sites": [["Cs", "8j", 0.2426, 0.1682, 0], ["Na", "4a", 0, 0, 0.25], ["Tl", "4b", 0.5, 0, 0.25], ["Bi", "8j", 0.2272, 0.4018, 0]], "relaxed_in": "r²SCAN+rVV10", "starting_structure": "a calculated one from the Alexandria database"}, "values": {"mean_charges_e": {"Cs": 0.67, "Na": 0.79, "Tl": 0.01, "Bi": -1.07}, "mean_basin_volumes_Å3": {"Cs": 44.1, "Na": 11.3, "Tl": 31.0, "Bi": 57.8}}, "ground_state": {"method": "r²SCAN+rVV10", "program": "our DFT code", "energy_above_hull_meV_per_atom": 0, "magnetic_order": "none"}, "notes_on_the_results": {"notes": ["The remaining notes are on the crystal's structure and ground state.", "Spin–orbit coupling takes the ground state's density of states at the Fermi level from 0.00 to 0.24 per eV per atom."]}, "run_times": {"this_property": ["Our DFT code, r²SCAN+rVV10 single point with Bader charges (12 atoms, 75 k-points): 55 s on 4 vCPUs (Intel Xeon)."]}}